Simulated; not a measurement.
{"formula": "SrSnTeO6", "space_group": "P312", "property": "point defect", "of": {"defect": "Sr vacancy"}, "method": {"name": "HSE06 supercell at one k-point, with the atoms held where r²SCAN left them after a search in PBEsol, and corrected for its size", "program": "VASP 6.6.1, with our DFT code for the band gap and the permittivities, and pydefect 0.10.1 for the correction", "known_error": "This sort of defect wasn't checked systematically, but donors' levels deeper than 0.1 eV were 0.3 eV from measured ones on average, and anion vacancies' 0.5 eV; it binds localised holes less deeply than our study in r²SCAN, by up to 2 eV in the widest gaps."}, "notes": ["Charges from +4 to −2 were calculated, in a supercell of 72 atoms whose images lie 10.6 Å apart. There, at one mean-value k-point, away from Γ, VASP relaxed 45 defect structures with PBEsol, and then, with r²SCAN, the best at each charge that the defect held. A relaxation stops, often at its first step in the second functional, once it is predicted to gain under 4 meV more in the first or 8 meV in the second, and that gain is counted. One that runs out of steps may have up to 50 meV left. The size correction (after Kumagai and Oba) uses a static permittivity of 7.1 to 9.5 by axis.", "VASP then ran HSE06 on six of the defect's structures and on the perfect cell, with the atoms held. Those are the states that were stable in r²SCAN or might become so, and the hybrid hasn't tested any other charge. The valence-band top is the perfect cell's highest level, moved by r²SCAN's step from its k-point to the true top, and the gap of 4.6 eV is HSE06's by our DFT code. These values leave out spin–orbit coupling, which hardly changes the ground state's gap.", "At a charge of 0 or above, the vacancy's holes can bond the anions around it in many ways. So further starting structures brought those anions together, or moved one towards the empty site. The most promising new structures, if any, were also relaxed in r²SCAN, and count where it finds them clearly lower. A still lower one isn't ruled out.", "Only the nearest neighbours are listed, so longer bonds may be left out.", "The remaining notes are on the crystal's structure and ground state.", "The gap in r²SCAN is typically 20 to 30% too narrow, by our tests."], "caution": "Some of these results are doubtful; see the notes after them.", "values": {"host_band_gap_eV": 4.59, "stable_charges": null, "transition_levels": [{"charges": "+3/+1", "above_valence_band_eV": null, "below_conduction_band_eV": null}, {"charges": "+1/-2", "above_valence_band_eV": 1.43, "below_conduction_band_eV": 3.16}]}, "structure": {"cell": {"a": 5.319, "c": 5.368}, "sites": [["Sr", "1a", 0, 0, 0], ["Sn", "1d", "1/3", "2/3", 0.5], ["Te", "1f", "2/3", "1/3", 0.5], ["O", "6l", 0.3847, 0.0186, 0.705]], "relaxed_in": "r²SCAN", "starting_structure": "a calculated one, made by putting other elements into a structure from the Materials Project or the Crystallography Open Database and relaxing it with the learned potential PET-OMat"}, "ground_state": {"method": "r²SCAN", "program": "our DFT code", "energy_above_hull_meV_per_atom": 0, "magnetic_order": "none"}, "notes_on_the_results": {"notes": ["The study in r²SCAN has these doubts. The closed shell at a charge of +2 came out unstable beside a stable open one, from whose structure it wasn't started. So a lower form or spin of it may have been missed, and its energy and levels aren't settled. By this method a hole also traps itself in the perfect crystal, by 0.77 eV, so no more than the rest of its depth binds it to the defect. Whether a charge more positive than 0 is stable isn't known, since that turns on an energy that this method can't give. The hybrid ran only on its structures, so a level beside a charge of +2 isn't settled here either.", "A hybrid can put a charge's structures and spins in another order than r²SCAN does, and tends to favour bonds between anions. So any other one that r²SCAN had relaxed was to be repeated too, if by r²SCAN's differences of energy it would come within 0.2 eV of being stable in HSE06, within 0.5 eV at a charge that HSE06 hadn't yet run, or within 0.8 eV where it has more such bonds than r²SCAN's choice. That added one run, at a charge of +3, but that changes none of the stable states.", "As the Fermi level rises through the gap, the defect's charge seems to go from +3 to +1, then −2. (+3/+1) isn't settled, and came out 0.88 eV above the valence-band top and 3.72 eV below the conduction-band bottom. It takes more than one electron at once (negative U), and there the charge +2 lies 0.64 eV higher. (+1/−2) lies 1.43 eV above the valence-band top and 3.16 eV below the conduction-band bottom. It takes more than one electron at once (negative U), and there the charge 0 lies 1.22 eV higher and −1 lies 0.20 eV higher.", "At a charge of −2, its 6 nearest O (at first 2.55 Å away) move about 0.05 Å outwards. At a charge of +1, with one unpaired electron and 78% of the atoms' spin on one O, one O atom nearby moves 2.9 Å, into the empty site, and then has 1 O at 1.34 Å. At a charge of +3, with one unpaired electron and 94% of the atoms' spin on three O, one O atom nearby moves 2.4 Å, into the empty site, and then has 1 O at 1.19 Å, while one other O atom moves 1.7 Å towards the site.", "At a charge of +3, HSE06 leaves a force of 1.7 eV/Å, net of any in the perfect cell, on an atom, so that state might gain up to some tenths of an eV by relaxing. With self-interaction taken out, the study in r²SCAN traps a hole 1.72 eV from the valence-band top, at a charge of −1. Methods can differ by half an eV or more on such a carrier, even on one structure.", "Where this defect's charge is +3, +2 or +1, an atom has left its site, or a carrier lies some way off, so the defect has no clear centre. The size correction's point charge is then put at whichever of several places, among the defect's parts, makes the correction largest. One point charge describes so extended a defect only roughly, so those energies and their levels are less sure.", "HSE06 often makes so wide a gap too narrow, by a few tenths of an eV or, in the widest, by over 2 eV, so levels may lie further from one edge or both than is given, and one just inside the true gap may be missed.", "Any figure here that rests on the energy at a charge of +2 may be only rough. The size correction takes the defect for one point charge, which fits at least one of its states there poorly."]}, "run_times": {"this_property": ["Our DFT code, r²SCAN single point (9 atoms, 81 k-points): 8 s on 4 vCPUs (AMD EPYC).", "Our DFT code, HSE06 single point with band energies (9 atoms, 4×4×4 k-mesh, bands at 1 k-point): 14 s on 16 vCPUs (Intel Xeon).", "Our DFT code, r²SCAN single point with band energies (9 atoms, 6×6×6 k-mesh, bands at 4 k-points): 16 s on 4 vCPUs (Intel Xeon Platinum 8259CL).", "Our DFT code, r²SCAN DFPT Γ-point phonons, permittivity and Born charges with their ground state (9 atoms, 81 k-points, further k-points of its own for the field's response): 53 s on 4 vCPUs (Intel Xeon 6975P-C).", "pydefect, finite-size charge corrections, 56 runs: 2 to 3 s each on 4 vCPUs, summing to 2.1 min.", "Its runs, timed or not, include those on the perfect crystal, and the semilocal search for the defect's structures."]}}